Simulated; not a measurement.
{"formula": "Ca3Mg7Zn4", "space_group": "C2/m", "property": "relaxed structure and formation energy", "method": {"name": "r²SCAN", "program": "dft", "known_error": "On alloys and other crystals with few anions or none in our tests, it missed measured formation enthalpies by 0.05 eV per atom and volumes by 1.5% on average. Its competing phases and elements may have used any of our builds. Put on one zero, their energies agreed within 0.13 meV per atom in nine of ten, but about one magnetic run in fifty ended in another state."}, "notes": ["A learned potential took the relaxation's first steps, and DFT finished it. No distortion of lower symmetry was looked for, except any that an order of spins or orbitals brings, so the crystal may be unstable against one.", "The hull is built from a list of measured and predicted phases of these elements, in the same method. Most of those were relaxed by a learned potential and then loosely by DFT, which in a few left the potential's cell as it was.", "The states at the Fermi level are averaged over about 0.1 eV.", "A label such as Ca1 counts that element's sites, in the structure's order.", "The formation energy is relative to fcc Ca, hcp Mg and hcp Zn.", "Our list of phases has no other structure of this formula, so none was compared."], "values": {"formation_energy_eV_per_atom": -0.15, "energy_above_hull_meV_per_atom": 21, "cohesive_energy_eV_per_atom": 1.87, "band_gap_eV": 0.0, "states_at_fermi_level_per_eV_per_atom": 0.58, "unenhanced_sommerfeld_coefficient_mJ_per_K2_per_mol_of_atoms": 1.37, "density_g_per_cm3": 2.81, "volume_Å3_per_atom": 23.32, "magnetic_order": "none", "dimensions_of_bonding": 3, "is_polar": false, "nearest_neighbours_Å": {"Mg–Zn": 2.79, "Ca–Zn": 3.15}, "neighbours": {"Ca1": "6 Zn (2 at 3.34 and 4 at 3.38 Å) and 10 Mg (4 at 3.70, 2 at 3.73 and 4 at 3.78 Å)", "Ca2": "4 Zn (2 at 3.15 and 2 at 3.23 Å) and 10 Mg at 3.34 to 3.61 Å", "Mg1": "2 Zn at 2.83 Å (180° apart), 6 Mg (4 at 3.19 and 2 at 3.28 Å) and 4 Ca at 3.48 Å [cuboctahedron]", "Mg2": "3 Zn (2 at 2.83 and 1 at 2.91 Å), 5 Mg (2 at 3.08, 2 at 3.24 and 1 at 3.28 Å) and 4 Ca (1 at 3.38, 2 at 3.51 and 1 at 3.73 Å)", "Mg3": "4 Zn (2 at 2.79, 1 at 2.81 and 1 at 2.86 Å), 3 Mg (1 at 3.01 and 2 at 3.36 Å) and 5 Ca (2 at 3.34, 1 at 3.43 and 2 at 3.70 Å)", "Mg4": "3 Zn at 2.79 Å, 5 Mg (1 at 3.01, 2 at 3.08 and 2 at 3.19 Å) and 4 Ca (1 at 3.41, 1 at 3.61 and 2 at 3.78 Å)", "Zn1": "6 Mg (4 at 2.79, 1 at 2.83 and 1 at 2.86 Å) and 3 Ca (2 at 3.23 and 1 at 3.34 Å)", "Zn2": "5 Mg at 2.79 to 2.91 Å and 4 Ca (2 at 3.15 and 2 at 3.38 Å)"}, "lowest_mixture_of_other_formulas": [{"formula": "CaMg2Zn", "space_group": "Cmcm", "share_of_atoms": 0.786, "formation_energy_eV_per_atom": -0.175, "structure_is_from": "OQMD"}, {"formula": "CaMgZn5", "space_group": "Pnma", "share_of_atoms": 0.125, "formation_energy_eV_per_atom": -0.263, "structure_is_from": "Alexandria"}, {"formula": "Mg", "share_of_atoms": 0.089}], "energy_above_that_mixture_meV_per_atom": 21}, "structure": {"cell": {"a": 16.77, "b": 4.458, "c": 10.658, "beta": 124.95}, "sites": [["Ca", "2a", 0, 0, 0], ["Ca", "4i", 0.3071, 0, 0.2963], ["Mg", "2c", 0, 0, 0.5], ["Mg", "4i", 0.1647, 0, 0.4261], ["Mg", "4i", 0.3192, 0, 0.9856], ["Mg", "4i", 0.4897, 0, 0.7041], ["Zn", "4i", 0.112, 0, 0.8233], ["Zn", "4i", 0.3374, 0, 0.7395]], "relaxed_in": "r²SCAN", "before_relaxation": {"source": "a calculated one from the Alexandria database", "space_group": "C2/m", "cell": {"a": 16.935, "b": 4.46, "c": 10.663, "beta": 124.39}, "sites": [["Ca", "2a", 0, 0, 0], ["Ca", "4i", 0.3075, 0, 0.2982], ["Mg", "2c", 0, 0, 0.5], ["Mg", "4i", 0.1647, 0, 0.4283], ["Mg", "4i", 0.3197, 0, 0.9854], ["Mg", "4i", 0.4902, 0, 0.7039], ["Zn", "4i", 0.1134, 0, 0.8243], ["Zn", "4i", 0.3382, 0, 0.7392]]}}, "notes_on_the_results": {"notes": ["The relaxed crystal is itself among the listed phases, one from Alexandria.", "No moments survive from a start with parallel spins. The first, coarse run had moments, which died in the relaxation."]}, "run_times": {"relaxation_and_ground_state": ["The learned potential PET-MAD, first guess at the structure, which DFT may not use (14 atoms): 13 s on 4 vCPUs (AMD EPYC).", "r²SCAN single point, 2 runs (14 atoms): 21 s (120 k-points, light settings) and 34 s (36 k-points, spin-polarised) on 4 vCPUs (AMD EPYC).", "r²SCAN single point, 2 runs (14 atoms): 13 s (120 k-points, spin-polarised, light settings) and 16 s (288 k-points) on 16 vCPUs (AMD EPYC).", "r²SCAN relaxation, 2 runs (14 atoms, 4 steps): 21 s (288 k-points) and 27 s (135 k-points, spin-polarised) on 16 vCPUs (AMD EPYC).", "r²SCAN single point with band energies (14 atoms, 135 k-points, bands at 218 k-points): 24 s on 16 vCPUs (AMD EPYC).", "Together these used 31 vCPU-minutes."]}}